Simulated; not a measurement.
{"formula": "BaSe2F10", "space_group": "C2/c", "property": "Seebeck coefficient against doping and temperature", "of": {"carriers": "electrons"}, "method": {"name": "Boltzmann equation at a constant relaxation time, on HSE06's bands with spin–orbit coupling, as our own script fitted them to its levels and r²SCAN's", "program": "The DFT code and BoltzTraP2 26.3.1", "known_error": "In our only tests with gaps over 1 eV in r²SCAN, on three oxides and TiCoSb, whose gaps reach 2.2 eV, it fell short of all 14 measured coefficients, typically by a third."}, "notes": ["BoltzTraP2 interpolated the bands from 255 k-points that symmetry leaves distinct, and misses further points near the edges by about 2 meV.", "Each mass is that of one parabolic band with as many electrons and the same conductivity or Seebeck coefficient.", "The values without an axis are for grains of all orientations side by side. In so low a symmetry the axes are the conductivity's principal ones, which are found anew at each doping and temperature.", "While one sign of carrier conducts, the coefficient depends on how the relaxation time changes with energy, and not on its length. The second set of values has scattering in proportion to the density of states, which in doped crystals missed measurements by more, nearly always falling short, and sometimes had the wrong sign.", "The highest power factor is sought among the dopings of 10¹⁷ to 10²¹ per cm³ that give the coefficient the carriers' own sign, and leave the Fermi level within 0.5 eV of the gap.", "Doping only moves the Fermi level in the static crystal's bands, which is crude at 10²¹ per cm³. Phonon drag and polarons are left out, and whether the crystal can be so doped or so heated isn't calculated.", "The remaining notes are on the crystal's structure and ground state.", "The gap of a halide in r²SCAN+rVV10 is typically 25 to 35% too narrow, by our tests."], "values": {"net_doping_per_cm3": [1e+18, 1e+19, 1e+20, 1e+21], "seebeck_coefficient_microvolt_per_K": {"300 K": [-670, -472, -278, -104], "600 K": [-744, -545, -348, -154], "900 K": [-775, -577, -379, -180]}, "seebeck_coefficient_with_scattering_by_density_of_states_microvolt_per_K": {"300 K": [-607, -409, -217, -75], "600 K": [-708, -510, -314, -135], "900 K": [-755, -557, -359, -168]}, "seebeck_coefficient_by_axis_microvolt_per_K": {"best conducting": {"300 K": [-681, -483, -289, -116], "600 K": [-750, -552, -354, -157], "900 K": [-774, -576, -377, -175]}, "second": {"300 K": [-663, -465, -270, -92], "600 K": [-736, -538, -340, -148], "900 K": [-773, -574, -376, -180]}, "third": {"300 K": [-658, -460, -265, -90], "600 K": [-738, -539, -342, -154], "900 K": [-782, -583, -385, -192]}}, "conductivity_over_relaxation_time_1e18_per_ohm_m_s": {"300 K": [0.0091, 0.091, 0.89, 7.0], "600 K": [0.0066, 0.066, 0.65, 5.6], "900 K": [0.0053, 0.053, 0.52, 4.7]}, "conductivity_over_relaxation_time_by_axis_1e18_per_ohm_m_s": {"best conducting": {"300 K": [0.013, 0.13, 1.3, 11], "600 K": [0.01, 0.1, 0.99, 9.0], "900 K": [0.0082, 0.082, 0.81, 7.4]}, "second": {"300 K": [0.0076, 0.076, 0.74, 5.5], "600 K": [0.0051, 0.051, 0.5, 4.2], "900 K": [0.004, 0.04, 0.4, 3.5]}, "third": {"300 K": [0.0069, 0.069, 0.66, 4.7], "600 K": [0.0045, 0.045, 0.44, 3.7], "900 K": [0.0036, 0.036, 0.36, 3.2]}}, "fermi_level_above_the_conduction_band_bottom_eV": {"300 K": [-0.14, -0.08, -0.02, 0.07], "600 K": [-0.34, -0.22, -0.1, 0.04], "900 K": [-0.56, -0.38, -0.2, 0.0]}, "conductivity_mass_in_electron_masses": {"300 K": [3.1, 3.1, 3.2, 4.0], "600 K": [4.3, 4.3, 4.4, 5.0], "900 K": [5.3, 5.4, 5.4, 6.0]}, "seebeck_mass_in_electron_masses": {"300 K": [3.9, 3.9, 4.0, 3.8], "600 K": [3.5, 3.5, 3.5, 3.2], "900 K": [3.0, 3.0, 2.9, 2.7]}, "highest_power_factor_over_relaxation_time_1e10_W_per_m_K2_s": {"300 K": 9.3, "600 K": 14, "900 K": 15}, "doping_at_that_power_factor_per_cm3": {"300 K": 4e+20, "600 K": 7e+20, "900 K": 9e+20}, "seebeck_coefficient_at_that_power_factor_microvolt_per_K": {"300 K": -166, "600 K": -186, "900 K": -190}, "gap_of_these_bands_eV": 6.41}, "structure": {"cell": {"a": 16.616, "b": 4.703, "c": 10.054, "beta": 112.97}, "sites": [["Ba", "4e", 0, 0.0431, 0.25], ["Se", "8f", 0.1563, 0.4237, 0.5705], ["F", "8f", 0.058, 0.2469, 0.5496], ["F", "8f", 0.0783, 0.4422, 0.8786], ["F", "8f", 0.112, 0.2989, 0.1521], ["F", "8f", 0.1699, 0.0979, 0.4744], ["F", "8f", 0.1985, 0.2433, 0.7399]], "relaxed_in": "r²SCAN+rVV10", "starting_structure": "a guess, made by putting other elements into another crystal's structure, and relaxing or resizing it with learned potentials"}, "ground_state": {"method": "r²SCAN+rVV10", "program": "dft", "energy_above_hull_meV_per_atom": 0, "magnetic_order": "none"}, "notes_on_the_results": {"notes": ["The bands are r²SCAN's, corrected by a fit to HSE06's own levels at 37 k-points. Near the edges the fit misses a point that is left out of it by about 1 meV, on average.", "The bands have a gap of 6.41 eV, against a gap of 5.27 eV in r²SCAN with spin–orbit coupling.", "Within 0.3 eV of their bottom, the conduction bands have minima at a point near k = (1, 0.31, 0) (2 valleys), at a point near k = (0.99, 0.39, −0.5) (2 valleys, 0.17 eV higher) and at a point near k = (0.01, 0.46, 0) (2 valleys, 0.18 eV higher). Here k is in the reciprocal axes of the conventional cell. Valleys with a barrier of under 15 meV between them count as one."]}, "run_times": {"this_property": ["r²SCAN single point (26 atoms, 36 k-points): 15 s on 4 vCPUs (AMD EPYC).", "r²SCAN single point (26 atoms, 108 k-points): 12 s on 16 vCPUs (AMD EPYC).", "r²SCAN single point with band energies, 3 runs (26 atoms, 36 k-points): from 9 s (bands at 15 k-points) to 17 s (bands at 66 k-points) on 16 vCPUs (AMD EPYC), summing to 37 s.", "r²SCAN+SOC single point with band energies, 9 runs (26 atoms, 36 k-points): from 19 s (bands at 4 k-points) to 74 s (bands at 54 k-points) on 16 vCPUs, summing to 5.8 min.", "Gaussian-process model of a hybrid's correction to the bands, 3 runs: 1 to 2 s each on 4 vCPUs (Intel Xeon), summing to 5 s.", "HSE06+SOC single point with band energies, 5 runs (26 atoms, 16 k-points, bands at 6 k-points, light settings): 78 s to 3.6 min each on 32 vCPUs, summing to 12 min.", "BoltzTraP2, band interpolation and Boltzmann transport (26 atoms, 8 bands, 255 irreducible k-points): 4 s on 4 vCPUs (Intel Xeon).", "BoltzTraP2, band interpolation and search for valleys (26 atoms, 8 bands, 255 irreducible k-points): 3 s on 4 vCPUs (Intel Xeon).", "Together these used 7.9 vCPU-hours."]}}